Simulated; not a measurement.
{"formula": "CsMnCl3·2H2O", "space_group": "Pcca", "property": "phonon spectrum", "method": {"name": "harmonic phonons by finite displacements in r²SCAN+U", "program": "The DFT code for the forces and phonopy 4.13 for the interpolation, with our own scripts for the force constants and sums", "known_error": "In our tests of r²SCAN on magnetic insulators, mostly with a U, the highest optical frequency at Γ, without any longitudinal shift, was typically 1% from the measured one and at worst 35% (17 crystals), and the entropy, which lacks the spins' part, up to 22% too low (4)."}, "notes": ["The force constants are from frozen waves at 8 distinct wavevectors, on a superlattice that is at least 14 Å across.", "The LO–TO splitting is from Born charges and ε∞ found by perturbation theory with PBEsol+U, on the crystal as relaxed in PBEsol+U, with a U of 3.9 eV on Mn, so the longitudinal modes and the highest frequency are less sure than the rest.", "The optical frequencies at Γ are without the shift of the longitudinal modes.", "The sums over the modes are given whether or not the crystal survives to each temperature, and leave out anharmonicity, thermal expansion and the spins' part.", "An instability between the calculated wavevectors could be missed, as could a weak one to a uniform strain.", "The Debye temperature is that of a Debye spectrum with the same mean frequency, and can lie far from the usual one, which rests on the sound waves.", "The dispersion's lines are in the reciprocal axes of the conventional cell, and run from Γ up to the wave that doubles the primitive cell. A point with * is interpolated, which is least sure for the lowest branches, and can make a real mode imaginary. At ζ = 0 the longitudinal modes have their shift for that direction. Only the lowest and the highest modes are listed, and … stands for the rest.", "Wavevectors q are in the reciprocal axes of the conventional cell.", "The remaining notes are on the crystal's structure and ground state.", "In our tests on five chlorides and bromides, the gap in r²SCAN with a U was up to 1.5 eV too narrow.", "r²SCAN+U can choose the wrong magnetic order, or give one to a crystal that really has none."], "values": {"has_imaginary_modes": false, "highest_frequency_cm-1": 3563, "optical_frequencies_at_gamma_cm-1": [28, 30, 35, 42, 42, 42, 43, 45, 47, 55, 66, 66, 67, 69, 71, 74, 76, 76, 78, 85, 91, 93, 96, 98, 99, 101, 103, 106, 106, 111, 113, 116, 119, 126, 126, 128, 129, 130, 135, 136, 136, 136, 144, 144, 146, 147, 150, 163, 164, 166, 167, 168, 169, 173, 173, 175, 184, 196, 199, 200, 201, 206, 206, 206, 206, 208, 215, 219, 222, 232, 233, 234, 235, 312, 321, 322, 326, 334, 335, 337, 339, 493, 494, 499, 503, 505, 506, 527, 534, 603, 605, 610, 611, 627, 629, 660, 664, 667, 668, 682, 683, 693, 694, 714, 715, 1627, 1629, 1629, 1630, 1632, 1634, 1636, 1651, 3465, 3466, 3475, 3476, 3476, 3482, 3485, 3497, 3505, 3505, 3505, 3507, 3536, 3539, 3544, 3554], "highest_longitudinal_frequency_at_gamma_cm-1": 3563, "frequencies_at_zone_boundary_cm-1": {"q = (0, 0, 1/2)": [20, 20, 24, 24, 36, 36, 42, 42, 44, 44, 44, 44, 56, 56, 67, 67, 73, 73, 75, 75, 78, 78, 85, 85, 90, 90, 102, 102, 103, 103, 109, 109, 110, 110, 116, 116, 121, 121, 132, 132, 134, 134, 139, 139, 140, 140, 141, 141, 152, 152, 165, 165, 166, 166, 166, 166, 180, 180, 183, 183, 200, 200, 201, 201, 208, 208, 208, 208, 219, 219, 221, 221, 232, 232, 236, 236, 317, 317, 326, 326, 335, 335, 337, 337, 493, 493, 503, 503, 504, 504, 533, 533, 605, 605, 611, 611, 628, 628, 664, 664, 666, 666, 683, 683, 693, 693, 714, 714, 1628, 1628, 1628, 1628, 1633, 1633, 1647, 1647, 3469, 3469, 3474, 3474, 3480, 3480, 3492, 3492, 3505, 3505, 3506, 3506, 3540, 3540, 3557, 3557], "q = (1/2, 0, 0)": [21, 21, 30, 30, 34, 34, 44, 44, 47, 47, 51, 51, 59, 59, 67, 67, 71, 71, 71, 71, 80, 80, 88, 88, 89, 89, 95, 95, 96, 96, 102, 102, 117, 117, 122, 122, 127, 127, 134, 134, 137, 137, 138, 138, 143, 143, 148, 148, 158, 158, 164, 164, 166, 166, 168, 168, 174, 174, 175, 175, 188, 188, 195, 195, 204, 204, 206, 206, 212, 212, 214, 214, 244, 244, 255, 255, 317, 317, 323, 323, 336, 336, 337, 337, 496, 496, 500, 500, 522, 522, 526, 526, 606, 606, 606, 606, 641, 641, 644, 644, 682, 682, 685, 685, 700, 700, 703, 703, 1629, 1629, 1631, 1631, 1632, 1632, 1640, 1640, 3468, 3468, 3471, 3471, 3482, 3482, 3484, 3484, 3524, 3524, 3525, 3525, 3534, 3534, 3543, 3543], "q = (0, 1/2, 0)": [25, 29, 31, 32, 40, 42, 42, 43, 44, 50, 51, 56, 59, 59, 59, 62, 66, 68, 70, 82, 82, 87, 90, 96, 97, 97, 98, 99, 102, 106, 106, 107, 110, 113, 115, 122, 126, 126, 127, 127, 129, 135, 135, 139, 140, 141, 143, 144, 146, 147, 162, 163, 163, 168, 171, 173, 175, 177, 182, 188, 196, 200, 200, 201, 204, 207, 208, 208, 208, 215, 215, 218, 232, 234, 235, 237, 310, 318, 318, 318, 336, 338, 341, 343, 494, 498, 499, 505, 512, 515, 516, 523, 620, 621, 625, 634, 634, 653, 658, 667, 669, 673, 682, 683, 691, 692, 712, 714, 1628, 1628, 1629, 1630, 1632, 1635, 1636, 1647, 3464, 3465, 3474, 3475, 3477, 3483, 3485, 3496, 3505, 3505, 3506, 3506, 3536, 3537, 3545, 3546], "q = (1/2, 0, 1/2)": [27, 27, 27, 27, 41, 41, 41, 41, 47, 47, 47, 47, 65, 65, 65, 65, 72, 72, 72, 72, 82, 82, 82, 82, 93, 93, 93, 93, 98, 98, 98, 98, 119, 119, 119, 119, 132, 132, 132, 132, 138, 138, 138, 138, 142, 142, 142, 142, 164, 164, 164, 164, 169, 169, 169, 169, 172, 172, 172, 172, 192, 192, 192, 192, 206, 206, 206, 206, 213, 213, 213, 213, 248, 248, 248, 248, 321, 321, 321, 321, 337, 337, 337, 337, 498, 498, 498, 498, 524, 524, 524, 524, 606, 606, 606, 606, 642, 642, 642, 642, 683, 683, 683, 683, 701, 701, 701, 701, 1630, 1630, 1630, 1630, 1637, 1637, 1637, 1637, 3470, 3470, 3470, 3470, 3483, 3483, 3483, 3483, 3524, 3524, 3524, 3524, 3537, 3537, 3537, 3537], "q = (0, 1/2, 1/2)": [30, 30, 33, 33, 43, 43, 43, 43, 46, 46, 49, 49, 59, 59, 63, 63, 68, 68, 80, 80, 83, 83, 91, 91, 92, 92, 102, 102, 104, 104, 110, 110, 110, 110, 117, 117, 120, 120, 131, 131, 133, 133, 136, 136, 140, 140, 149, 149, 149, 149, 163, 163, 165, 165, 170, 170, 175, 175, 183, 183, 201, 201, 201, 201, 204, 204, 209, 209, 210, 210, 217, 217, 233, 233, 236, 236, 314, 314, 318, 318, 337, 337, 342, 342, 496, 496, 501, 501, 514, 514, 520, 520, 621, 621, 632, 632, 639, 639, 664, 664, 667, 667, 683, 683, 691, 691, 713, 713, 1628, 1628, 1628, 1628, 1634, 1634, 1642, 1642, 3468, 3468, 3470, 3470, 3482, 3482, 3490, 3490, 3505, 3505, 3505, 3505, 3541, 3541, 3542, 3542], "q = (1/2, 1/2, 0)": [33, 33, 33, 33, 38, 38, 44, 44, 50, 50, 51, 51, 56, 56, 67, 67, 72, 72, 76, 76, 86, 86, 89, 89, 92, 92, 96, 96, 96, 96, 104, 104, 117, 117, 122, 122, 124, 124, 135, 135, 135, 135, 140, 140, 142, 142, 146, 146, 158, 158, 164, 164, 165, 165, 170, 170, 173, 173, 178, 178, 189, 189, 190, 190, 206, 206, 206, 206, 212, 212, 213, 213, 243, 243, 246, 246, 314, 314, 318, 318, 340, 340, 340, 340, 496, 496, 501, 501, 517, 517, 523, 523, 621, 621, 632, 632, 643, 643, 645, 645, 680, 680, 684, 684, 699, 699, 702, 702, 1629, 1629, 1632, 1632, 1632, 1632, 1639, 1639, 3470, 3470, 3472, 3472, 3480, 3480, 3480, 3480, 3522, 3522, 3525, 3525, 3530, 3530, 3534, 3534], "q = (1/2, 1/2, 1/2)": [34, 34, 34, 34, 40, 40, 40, 40, 52, 52, 52, 52, 64, 64, 64, 64, 73, 73, 73, 73, 86, 86, 86, 86, 95, 95, 95, 95, 99, 99, 99, 99, 118, 118, 118, 118, 132, 132, 132, 132, 135, 135, 135, 135, 147, 147, 147, 147, 161, 161, 161, 161, 168, 168, 168, 168, 173, 173, 173, 173, 190, 190, 190, 190, 205, 205, 205, 205, 213, 213, 213, 213, 245, 245, 245, 245, 316, 316, 316, 316, 340, 340, 340, 340, 498, 498, 498, 498, 521, 521, 521, 521, 626, 626, 626, 626, 644, 644, 644, 644, 682, 682, 682, 682, 700, 700, 700, 700, 1630, 1630, 1630, 1630, 1636, 1636, 1636, 1636, 3471, 3471, 3471, 3471, 3480, 3480, 3480, 3480, 3524, 3524, 3524, 3524, 3532, 3532, 3532, 3532]}, "dispersion_cm-1": {"(ζ, 0, 0)": {"ζ = 0": [0, 0, 0, 28, 34, 35, 41, 42, 42, 43, 45, 47, 55, 65, 66, 68, 69, 71, "…", 3536, 3539, 3544, 3550, 3554], "ζ = 1/4*": [13, 16, 27, 29, 36, 39, 41, 44, 44, 46, 47, 50, 56, 63, 64, "…", 3533, 3535, 3543, 3548, 3549], "ζ = 1/2": [21, 21, 30, 30, 34, 34, 44, 44, 47, 47, 51, 51, 59, 59, 67, 67, 71, 71, 71, 71, 80, 80, 88, 88, 89, 89, 95, 95, 96, 96, "…", 3484, 3484, 3524, 3524, 3525, 3525, 3534, 3534, 3543, 3543]}, "(0, ζ, 0)": {"ζ = 0": [0, 0, 0, 28, 30, 35, 41, 42, 43, 45, 45, 47, 55, 65, 66, 67, 69, "…", 3508, 3536, 3539, 3544, 3554], "ζ = 1/4*": [15, 17, 30, 32, 33, 40, 42, 44, 44, 45, 46, 50, 52, 57, 64, "…", 3507, 3536, 3538, 3544, 3551], "ζ = 1/2": [25, 29, 31, 32, 40, 42, 42, 43, 44, 50, 51, 56, 59, 59, 59, "…", 3506, 3536, 3537, 3545, 3546]}, "(0, 0, ζ)": {"ζ = 0": [0, 0, 0, 28, 30, 35, 41, 42, 42, 43, 45, 47, 58, 65, 66, 67, 69, 71, "…", 3507, 3536, 3544, 3554, 3563], "ζ = 1/4*": [10, 13, 24, 28, 28, 34, 39, 42, 43, 44, 44, 46, 57, 63, 66, "…", 3507, 3537, 3543, 3555, 3561], "ζ = 1/2": [20, 20, 24, 24, 36, 36, 42, 42, 44, 44, 44, 44, 56, 56, 67, 67, 73, 73, 75, 75, 78, 78, 85, 85, 90, 90, 102, 102, 103, 103, "…", 3492, 3492, 3505, 3505, 3506, 3506, 3540, 3540, 3557, 3557]}}, "density_of_states": {"bin_width_cm-1": 200, "percent_of_modes": [48, 16, 6, 12, 0, 0, 0, 0, 6, 0, 0, 0, 0, 0, 0, 0, 0, 12]}, "mean_frequency_cm-1": 728, "mean_frequency_by_element_cm-1": {"Cs": 49, "Mn": 157, "O": 378, "H": 1654, "Cl": 142}, "debye_temperature_of_the_mean_frequency_K": 1396, "widest_gap_cm-1": 1813, "branch_groups": [{"branches": 72, "range_cm-1": [0, 222], "kinetic_energy_percent": {"Cl": 46, "O": 21, "Cs": 17, "Mn": 14}}, {"branches": 4, "range_cm-1": [231, 267], "kinetic_energy_percent": {"Cl": 70, "O": 16, "Mn": 11}}, {"branches": 4, "range_cm-1": [310, 326], "kinetic_energy_percent": {"O": 68, "Mn": 22}}, {"branches": 4, "range_cm-1": [334, 343], "kinetic_energy_percent": {"O": 73, "Mn": 15}}, {"branches": 8, "range_cm-1": [493, 534], "kinetic_energy_percent": {"H": 96}}, {"branches": 16, "range_cm-1": [603, 715], "kinetic_energy_percent": {"H": 94}}, {"branches": 8, "range_cm-1": [1627, 1651], "kinetic_energy_percent": {"H": 93}}, {"branches": 8, "range_cm-1": [3464, 3498], "kinetic_energy_percent": {"H": 96}}, {"branches": 8, "range_cm-1": [3505, 3563], "kinetic_energy_percent": {"H": 93}}], "zero_point_energy_meV_per_atom": 135.3, "vibrational_free_energy_meV_per_atom": {"50 K": 135, "100 K": 131, "200 K": 115, "298 K": 92, "600 K": -11, "1000 K": -196}, "vibrational_entropy_J_per_K_mol_atoms": {"50 K": 4.1, "100 K": 10.0, "200 K": 19.2, "298 K": 25.8, "600 K": 38.9, "1000 K": 49.5}, "isochoric_heat_capacity_J_per_K_mol_atoms": {"50 K": 6.2, "100 K": 11.1, "200 K": 15.3, "298 K": 17.4, "600 K": 20.0, "1000 K": 21.5}, "isochoric_specific_heat_at_298_K_J_per_g_K": 0.58, "mean_on_site_force_constant_N_per_m": {"Cs": 24, "Mn": 107, "O": 560, "H": 264, "Cl": 50}, "rms_displacement_along_one_axis_at_298_K_Å": {"Cs": 0.188, "Mn": 0.138, "O": 0.17, "H": 0.214, "Cl": 0.153}, "rms_displacement_along_one_axis_at_0_K_Å": {"Cs": 0.055, "Mn": 0.054, "O": 0.08, "H": 0.15, "Cl": 0.065}, "rms_displacement_by_axis_at_298_K_Å": {"Cs": {"a": 0.196, "b": 0.182, "c": 0.186}, "Mn": {"a": 0.126, "b": 0.145, "c": 0.142}, "O": {"a": 0.154, "b": 0.187, "c": 0.167}, "H": {"a": 0.189, "b": 0.241, "c": 0.208}, "Cl": {"a": 0.137, "b": 0.172, "c": 0.148}}}, "structure": {"cell": {"a": 9.053, "b": 7.314, "c": 11.481}, "sites": [["Cs", "4d", 0.25, 0, 0.1482], ["Mn", "4c", 0, 0.4711, 0.25], ["O", "8f", 0.0705, 0.312, 0.87], ["H", "8f", 0.0227, 0.3069, 0.9462], ["H", "8f", 0.1766, 0.3016, 0.8847], ["Cl", "4e", 0.25, 0.5, 0.1499], ["Cl", "8f", 0.0896, 0.2268, 0.3915]], "relaxed_in": "r²SCAN+U (U = 1.7 eV on Mn)", "starting_structure": "a measured one from the Crystallography Open Database"}, "ground_state": {"method": "r²SCAN+U", "program": "dft", "energy_above_hull_meV_per_atom": 0, "magnetic_order": "antiferromagnetic"}, "notes_on_the_results": {"notes": ["The zone's boundary is listed only where a wave doubles the cell. The softest mode there has 59% of its kinetic energy on Cs, 22% on Cl and 12% on Mn. Cs moves furthest.", "The forces are those of its calculated antiferromagnetic order at 0 K."]}, "run_times": {"this_property": ["r²SCAN+U single point, 157 runs (spin-polarised): from 19 s (44 atoms, 16 k-points) to 64 s (88 atoms, 8 k-points) on 16 vCPUs, summing to 1.8 h.", "PBEsol+U single point (44 atoms, 18 k-points, spin-polarised): 46 s on 4 vCPUs (AMD EPYC).", "PBEsol+U single point (44 atoms, 72 k-points, spin-polarised): 29 s on 16 vCPUs (AMD EPYC).", "PBEsol+U relaxation (44 atoms, 18 k-points, spin-polarised, 7 steps): 38 s on 16 vCPUs (AMD EPYC).", "PBEsol+U single point with band energies, 2 runs (44 atoms, 72 k-points, spin-polarised): 72 s (bands at 29 k-points) and 91 s (bands at 44 k-points) on 16 vCPUs (AMD EPYC).", "PBEsol+U DFPT permittivity and Born charges with their ground state (44 atoms, 18 k-points, further k-points of its own for the field's response, spin-polarised): 88 s on 16 vCPUs (AMD EPYC).", "phonopy, phonon spectrum and thermal properties from given force constants (44 atoms): 8 s on 4 vCPUs (AMD EPYC).", "phonopy, phonon density of states from given force constants (44 atoms): 3 s on 4 vCPUs (AMD EPYC).", "phonopy, phonon dispersion from given force constants (44 atoms): 2 s on 4 vCPUs (AMD EPYC).", "Together these used 29 vCPU-hours."]}}